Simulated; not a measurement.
{"material": "amorphous Si₇₂H₂₃N₅ at 2.195 g/cm³", "nominal_atomic_percent": {"H": 23.0, "N": 5.0, "Si": 72.0}, "how_its_cells_were_made": "Learned potentials (NEPs) cooled 6 melts of about 121 atoms (starting temperature 2000 to 2300 K) at 4.3 to 73 K/ps, at the stated density. Of several coolings of each, the amorphous one of lowest energy was annealed by the learned potential PET-MAD. The amorphous ones were 6 from NEP89. VASP, in r²SCAN+rVV10 without spin, then relaxed each glass's atoms at 0 K. Springs hindered gas molecules from forming while it was hot. The density is an input. So fast a quench leaves far more dangling bonds than a real film has, and the composition may really crystallise or unmix.", "cell": "Number 6 of 6. One cell's values scatter about the glass's.", "atoms_in_the_cell": {"H": 28, "N": 6, "Si": 87}, "structure": {"method": "A learned potential's quench, last relaxed in r²SCAN+rVV10 by our DFT code.", "cubic_cell_side_angstrom": 12.458, "positions_angstrom": {"H": [[7.21, 4.22, 3.14], [9.68, 6.45, 6.33], [11.42, 6.26, 2.09], [5.48, 4.04, 7.22], [3.59, 2.75, 4.32], [9.61, 5.19, 1.61], [6.12, 9.81, 7.54], [7.24, 4.63, 10.38], [8.59, 0.46, 4.83], [5.87, 1.43, 5.18], [7.82, 2.32, 6.52], [8.37, 4.64, 6.55], [5.94, 5.43, 8.74], [12.3, 4.79, 11.69], [5.87, 5.53, 1.5], [5.8, 2.61, 3.22], [7.43, 10.07, 9.48], [9.44, 12.28, 8.58], [7.97, 6.27, 3.45], [8.02, 1.96, 3.33], [7.41, 4.38, 0.36], [7.88, 0.93, 10.51], [7.84, 6.2, 6.67], [2.67, 4.01, 6.27], [5.45, 5.66, 5.52], [5.4, 5.13, 12.11], [8.45, 7.2, 0.98], [9.91, 4.96, 7.8]], "N": [[11.49, 8.0, 0.3], [1.18, 6.28, 0.7], [11.67, 8.93, 3.17], [6.21, 2.53, 9.37], [11.43, 5.21, 12.01], [6.54, 11.45, 3.31]], "Si": [[10.14, 5.84, 8.97], [5.16, 2.8, 7.97], [12.21, 6.79, 9.22], [6.42, 10.75, 4.94], [10.11, 10.37, 5.83], [2.0, 10.69, 2.8], [1.23, 9.29, 10.99], [9.47, 11.03, 11.45], [0.73, 2.09, 3.12], [1.12, 11.86, 6.99], [7.8, 1.78, 9.28], [1.93, 5.3, 1.95], [11.08, 11.25, 0.7], [5.42, 6.92, 1.81], [12.46, 4.26, 3.03], [1.74, 5.16, 6.44], [7.5, 7.57, 7.17], [7.96, 5.05, 11.61], [10.45, 11.48, 9.35], [2.12, 7.5, 12.32], [4.44, 11.43, 6.05], [9.27, 8.77, 10.81], [12.09, 2.31, 7.85], [12.11, 4.81, 5.28], [3.02, 2.22, 8.58], [6.93, 1.69, 0.25], [7.2, 7.52, 3.21], [0.7, 11.23, 12.08], [1.28, 0.41, 10.6], [6.45, 10.8, 8.62], [3.13, 6.08, 10.62], [6.51, 8.43, 5.22], [9.16, 8.0, 8.66], [0.36, 9.88, 4.05], [8.33, 11.78, 5.77], [1.71, 1.87, 1.02], [4.57, 7.76, 10.05], [1.74, 1.61, 6.74], [9.32, 2.1, 0.84], [4.87, 6.94, 6.08], [2.28, 12.06, 0.98], [8.7, 3.35, 5.9], [9.95, 0.27, 2.24], [1.61, 5.5, 8.9], [3.35, 6.9, 2.95], [10.03, 2.73, 9.25], [3.05, 9.49, 9.44], [10.6, 2.09, 11.35], [10.95, 6.85, 5.68], [7.41, 0.2, 7.64], [11.97, 11.63, 5.3], [7.49, 11.8, 0.07], [10.96, 9.1, 1.56], [12.37, 0.17, 8.77], [2.76, 6.91, 5.25], [5.75, 10.44, 11.87], [8.34, 3.39, 3.63], [1.12, 3.33, 9.47], [8.78, 9.03, 2.52], [10.29, 8.62, 4.26], [10.63, 9.62, 7.92], [5.64, 6.81, 8.28], [11.34, 1.06, 4.09], [11.92, 6.4, 0.72], [5.5, 0.98, 6.56], [3.4, 3.43, 1.2], [2.77, 10.2, 7.17], [1.52, 8.77, 5.83], [5.78, 8.1, 12.1], [11.59, 8.29, 10.99], [3.33, 12.05, 4.15], [5.38, 2.36, 10.91], [8.0, 11.25, 2.34], [10.12, 4.62, 11.01], [4.23, 10.78, 1.03], [4.26, 4.29, 11.64], [10.95, 2.78, 5.83], [7.96, 7.3, 12.03], [3.02, 8.86, 1.72], [5.08, 12.17, 2.64], [3.63, 0.77, 10.31], [0.46, 2.36, 11.55], [10.12, 3.91, 2.19], [4.6, 11.15, 9.97], [5.28, 2.01, 1.96], [12.24, 8.09, 7.27], [2.51, 1.74, 4.56]]}}, "density": {"method": "It's an input.", "g_per_cm3": 2.2}, "pressure": {"method": "The static pressure at that density, in r²SCAN+rVV10 by our DFT code.", "known_error": "It was within 1.5 GPa of VASP's in 19 films. It depends on the quench, and isn't a prediction of a deposited film's stress.", "gpa": 2.5}, "thermal_conductivity": {"method": "Calculated by the harmonic theory of Allen and Feldman, in r²SCAN+rVV10 without spin, by our plane-wave PAW DFT code. That relaxed the cell's atoms again at its volume, to 0.003 eV/Å, and found its force constants by perturbation theory, at 500 eV and the k-point (¼, ¼, ¼). They were interpolated to 4×4×4 wavevectors, with the long-ranged forces of the Born charges. A mode's diffusivity sums its couplings to the others by the heat flux, and we gave that sum's delta function a Gaussian's standard deviation of 1.1 meV, which is four spacings of the lower half of the modes. The modes have Bose–Einstein statistics, and the structure is frozen at every temperature. Anharmonicity, the long free paths of sound waves, any electrons' heat and a film's interfaces are left out.", "known_error": "It failed its check, and can read far too low. For 17 films of silicon nitride, silicon and carbon at room temperature, it gave a median 0.7 of the measured value, and 0.4 to 1.0 for eight in ten. It told them apart no better than one constant does. Hydrogenated silicon came out at a third of the measured value, and a bulk diamond-like carbon at under a tenth. Three carbon films read 0.8 to 1.5 at room temperature, and 0.4 to 0.9 at 100 K.", "cautions": ["Some of these results are doubtful; see the notes after them."], "at_300_k_w_per_m_k": 0.633, "along_x_y_and_z_at_300_k_w_per_m_k": [0.695, 0.533, 0.672], "by_temperature_w_per_m_k": {"100 K": 0.384, "150 K": 0.498, "200 K": 0.566, "250 K": 0.607, "300 K": 0.633, "400 K": 0.664, "500 K": 0.679, "600 K": 0.688}, "notes_on_the_results": {"cautions": ["In this cell, halving or doubling the Gaussian changes the value at 100 K by 13%."]}}, "dielectric_response": {"method": "Perturbation theory in r²SCAN+rVV10 by our DFT code, on a shifted 2×2×2 mesh, with the ions' part from the harmonic modes at Γ. One soft mode can dominate that part in a cell.", "known_error": "These weren't checked against measurements, and defect levels in a quenched cell's gap can inflate them. In 16 cells the electronic constant was a median 7% above that of a method in VASP, and the static one 11%.", "electronic_dielectric_constant": 12.3, "static_dielectric_constant": 13.9, "mean_born_charges_e": {"H": -0.58, "N": -3.33, "Si": 0.41}}, "run_times": ["r²SCAN+rVV10 relaxation, perturbation theory with a field and Allen–Feldman sums in our DFT code (121 atoms): 1,866 s on 16 vCPUs (AMD EPYC)."]}